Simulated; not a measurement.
{"property": "capture of carriers at a defect's level", "host": "β-Si₃N₄", "formula": "Si3N4", "space_group": "P6_3/m", "defect": "an interstitial Ti", "symbol": "Ti_i", "level": "(-1/-2)", "series": ["Capture at the levels of Ti_i in β-Si₃N₄", "Capture at the (-1/-2) level of Ti_i in β-Si₃N₄, alone and with a neighbouring defect", "Capture at the (-1/-2) level of interstitials in β-Si₃N₄", "Capture at the (-1/-2) level of interstitial Ti, in several hosts"], "method": "Every value is calculated by DFT, and not measured, in our plane-wave PAW DFT code. Each is under its method's name: the screened hybrid HSE06; DD-r²SCAN, which is r²SCAN with a share of 1/ε∞ = 0.248 of unscreened exact exchange; the middle-range hybrid HISS; or plain r²SCAN, whose gap is too narrow. The cell has 168 sites, on r²SCAN's lattice, with one mean-value k-point and smooth cutoffs centred on 480 eV (HSE06 and HISS) and 510 eV (DD-r²SCAN and r²SCAN). Each charge's start came from a search of many sites, shapes and spins in r²SCAN and HSE06. HSE06 relaxed those starts. To find two states that a downhill path joins, one charge's structure is then given the other charge and relaxed. Each method relaxed both states at those spins, and followed each along the line through the minima, with closed shells kept unpolarised. Lower electronic states were searched for at both minima's structures, and not at the other points. The points take a looser SCF tolerance than the default, which moved a test's energy by under 0.2 meV. Where the carrier leaves its orbital on the defect, the difference of the two curves is extended as a straight line. Levels have Kumagai and Oba's correction (Phys. Rev. B 89, 195205), and count from that method's own band edges. The ions beyond the cell are added, as a second vibration that a point charge displaces, to the relaxation energies, Huang–Rhys factors, light, barriers and cross-sections. Cross-sections follow Alkauskas, Yan and Van de Walle (Phys. Rev. B 90, 075202), on each method's anharmonic curves. All take HSE06's electron–phonon coupling with the bands within 26 meV of the edge, uncorrected for the cell's charge, and a point charge's Sommerfeld factor at HSE06's harmonic mean mass. That analysis is by our own code. There is no spin–orbit coupling, dispersion term, vibrational entropy or narrowing of the gap by vibrations.", "lab_check": {"result": "This kind missed most of the marks that were set before it was compared with measurements. Only its levels passed. The figures are HSE06's, mostly for Si, Ge and GaN, and no gate oxide or silicon nitride was checked.", "levels": "Passed in HSE06 and DD-r²SCAN, and missed in the other two. 55 of 57 were found, and missed by 0.13 eV on average (10% of the gap), and by up to 0.67. DD-r²SCAN's missed by 0.13, HISS's by 0.18 and r²SCAN's by 0.28. Differences within a host missed by 0.14 eV, which is 90% of their mean size, though those over 0.2 eV had the right sign in 93% of pairs. The only three in oxides (Ga₂O₃ and ZnO) were all about 0.4 eV too shallow (34 to 71% of their depth). HSE06's gaps of GaN and AlN are 8% too narrow, and the other hybrids' 5 to 16% too wide. Oxides' gaps may be further off.", "relaxation_energies": "Missed. 20 were too large by 0.17 eV on average (53% of the measured mean), as an offset and not a factor, and the other hybrids' were larger still. In GaN about 0.07 eV of that comes from how the measured ones are defined. Changes within a host were good to 28%, and those over 0.1 eV had the right sign in 96% of pairs. Ten phonon energies were 37% too low, largely as they leave out the ions beyond the cell.", "light": "Missed. All 16 energies were too low, by 0.45 eV on average (17%; DD-r²SCAN's missed by 12% and HISS's by 11%) and by up to 1.3 in ZnO, though changes over 0.2 eV within a host all had the right sign. Ten widths in GaN were within 11% on average, but their order was unreliable.", "cross_sections": "Missed badly. 30 of 44 got a value. The 16 that release under three times their relaxation energy were off by a median factor of 10, and by up to 10⁵. The other 14 were off by a median factor of about 6,000, and by up to 10¹⁰ or more, nearly all too low, as were all 7 at attractive centres.", "barriers": "Missed. The cross-sections' own had a value for only 11, which missed by 0.02 eV on average, or as much as their size. Of the 16 classical barriers on the curves, 8 were under 0.1 eV, and the rest were 0.12 to 2.3 eV. So a high barrier or a small cross-section here doesn't show that the real capture is slow."}, "known_error": "A random sample, of 69 levels of 25 defects, was repeated in HSE06 in a cell about twice as large, at one k-point. In gaps over 2 eV the levels moved by 0.3% of the gap on average, the relaxation energies by 1.5% of their mean and the barriers by 5% of theirs. In narrower gaps those were 1.3%, 7% and 27%, the last mostly in a few cases. Cross-sections typically moved under twofold, but at worst by over 10⁵ (in Ge). By the later, fuller set of those repeats, about one in nine distances between the minima, and one in seven Huang–Rhys factors, moved by 10% or more. Searching 26 crossings in all coordinates changed their barriers by about 20% of their mean, and lowered 5 by over 0.1 eV. In a small cell, VASP's HSE06 repeated 172 sums of the two relaxation energies to 0.3% of their mean in the wider gaps, and to 0.5% in the narrower. In one more it ended in another electronic state, and was 55% higher. A barrier that rests on an extended curve is rough. Searching 47 defects again, with three times the random moves, found a state that was over 0.1 eV lower at 5 of their 154 stable charges (3%), all in oxides.", "definitions": "Q is the mass-weighted distance along the straight line from the higher charge's minimum (x = 0) to the lower's (x = 1). A charge's relaxation energy is its energy at the other's structure above its own minimum. Its phonon energy is from the cell's curvature along Q about that minimum, and its Huang–Rhys factor counts the phonons in its relaxation. A barrier on the curves is the least classical energy at which the two states meet, with the carrier at its band's edge. Tunnelling or a crossing off the line can make a real activation energy far lower, and a repulsive centre's field adds to it. Marcus's is (released − λ)²/4λ, for the mean relaxation energy λ, where the two are within twofold. A capture is inverted if it releases more than the final charge's relaxation energy. Light's energies are vertical ones, between the level and that band's edge. They're given where they lie in the gap and both charges keep the carrier on the defect, and don't show that it glows. A width is at half height, for a Gaussian. It takes one vibration along the line for all those in the cell, and so is narrower than they would give wherever soft and stiff ones both take part. A cross-section is for direct capture by many phonons alone, into one final structure, and is the coefficient over √(3kT/m), with the density-of-states mass. It leaves out capture through excited or hydrogen-like states, other vibrations, Auger capture and light, so a real one can be far larger. The carrier is taken to be in its band, though many oxides trap holes by themselves. A host's atom between the sites, with an empty site beside it, has sometimes just swung aside by about 1 Å, with its bonds whole. A small v is a vacancy.", "notes_with_values_in_HSE06_unless_they_name_another_method": ["Some of these results are doubtful; see the notes after them."], "band_gap_eV": {"HSE06": 5.77, "DD-r²SCAN": 6.95, "HISS": 6.62, "r²SCAN": 4.99}, "level_above_valence_band_eV": {"HSE06": 4.68, "DD-r²SCAN": 5.4, "HISS": 5.45, "r²SCAN": 4.01}, "distance_between_the_minima_u½Å": {"HSE06": 2.12, "DD-r²SCAN": 2.2, "HISS": 2.52, "r²SCAN": 2.12}, "longest_move_of_an_atom_Å": {"HSE06": 0.19, "DD-r²SCAN": 0.21, "HISS": 0.26, "r²SCAN": 0.22}, "part_of_each_relaxation_energy_from_ions_beyond_the_cell_eV": 0.21, "states": [{"charge": -1, "net_spin_μB": 1, "structure_in_HSE06": "One Si lies between the sites, with 2 N at 1.96 to 2.00 Å and 1 Ti at 2.38 Å. One Ti lies 0.57 Å from a 4-fold site of Si, with 5 N at 1.88 to 2.46 Å and 1 Si at 2.38 Å. Those two atoms are 2.38 Å apart.", "relaxation_energy_eV": {"HSE06": 1.19, "DD-r²SCAN": 1.25, "HISS": 1.21, "r²SCAN": 1.21}, "phonon_energy_meV": {"HSE06": 43, "DD-r²SCAN": 42, "HISS": 36, "r²SCAN": 44}, "Huang_Rhys_factor": {"HSE06": 24.0, "DD-r²SCAN": 26.0, "HISS": 30.0, "r²SCAN": 24.0}}, {"charge": -2, "net_spin_μB": 0, "structure_in_HSE06": "One Si lies between the sites, with 2 N at 1.94 to 1.97 Å and 1 Ti at 2.36 Å. One Ti lies 0.62 Å from a 4-fold site of Si, with 5 N at 1.87 to 2.45 Å and 2 Si at 2.36 to 2.46 Å. Those two atoms are 2.36 Å apart.", "relaxation_energy_eV": {"HSE06": 1.03, "DD-r²SCAN": 1.13, "HISS": 1.23, "r²SCAN": 0.99}, "phonon_energy_meV": {"HSE06": 45, "DD-r²SCAN": 46, "HISS": 46, "r²SCAN": 44}, "Huang_Rhys_factor": {"HSE06": 20.0, "DD-r²SCAN": 21.0, "HISS": 24.0, "r²SCAN": 19.0}}], "electron_capture": {"reaction": "Ti_i(-1) + e⁻ → Ti_i(-2)", "centre": "repulsive", "energy_released_eV": {"HSE06": 1.09, "DD-r²SCAN": 1.55, "HISS": 1.17, "r²SCAN": 0.98}, "barrier_on_the_curves_eV": {"HSE06": 0.0, "DD-r²SCAN": 0.06, "HISS": 0.0, "r²SCAN": 0.0}, "Marcus's_barrier_eV": {"HSE06": 0.0, "DD-r²SCAN": 0.03, "HISS": 0.0, "r²SCAN": 0.0}, "emitted_light_eV": {"HSE06": 0.05, "DD-r²SCAN": 0.42}, "absorbed_light_that_frees_the_carrier_eV": {"HSE06": 2.28, "DD-r²SCAN": 2.8, "HISS": 2.38, "r²SCAN": 2.18}, "direct_multiphonon_cross_section_at_300_K_cm²": {"HSE06": 1.3e-17, "DD-r²SCAN": 4.1e-18, "HISS": 1.8e-17, "r²SCAN": 1.4e-17}, "its_range_among_the_hybrids_in_decades": 0.6, "in_HSE06": {"coupling_eV_per_u½Å": 0.028, "coupling_taken_at": "Ti_i(-2)", "Sommerfeld_factor_at_300_K": 0.0019, "coefficient_at_300_K_cm³_per_s": 1.8e-10, "cross_section_cm²": {"150 K": 2.1e-18, "450 K": 2.8e-17}, "its_activation_energy_near_300_K_eV": 0.06}}, "hole_capture": {"reaction": "Ti_i(-2) + h⁺ → Ti_i(-1)", "centre": "attractive", "energy_released_eV": {"HSE06": 4.68, "DD-r²SCAN": 5.4, "HISS": 5.45, "r²SCAN": 4.01}, "barrier_rests_on_an_extended_curve_in": "HSE06, DD-r²SCAN, HISS and r²SCAN", "barrier_on_the_curves_eV": {"HSE06": "over 2.5", "DD-r²SCAN": "over 2.5", "HISS": "over 2.5"}, "Marcus's_barrier_eV": {"HSE06": "over 2.5", "DD-r²SCAN": "over 2.5", "HISS": "over 2.5", "r²SCAN": 1.93}, "emitted_light_eV": {"HSE06": 3.49, "DD-r²SCAN": 4.15, "HISS": 4.24, "r²SCAN": 2.8}, "its_width_at_0_K_eV": {"HSE06": 0.61, "DD-r²SCAN": 0.63, "HISS": 0.59, "r²SCAN": 0.61}, "absorbed_light_that_frees_the_carrier_eV": {"HSE06": 5.71, "DD-r²SCAN": 6.53}, "doubts_on_the_cross_section": "In HSE06 the capture releases over three times its relaxation energy, where one vibration gives far too little, and other routes usually take over. An attractive centre often captures much faster through its hydrogen-like states.", "direct_multiphonon_cross_section_at_300_K_cm²": {"HSE06": "under 1e-24", "DD-r²SCAN": "under 1e-24", "HISS": "under 1e-24", "r²SCAN": "under 1e-24"}, "in_HSE06": {"coupling_eV_per_u½Å": 0.0086, "coupling_taken_at": "Ti_i(-1)", "Sommerfeld_factor_at_300_K": 41.0}}, "agreement_between_methods": {"the_level_lies": {"in the gap's upper half": "HSE06, DD-r²SCAN, HISS and r²SCAN"}, "the_lower_barrier_on_the_curves_is": {"the electron's": "HSE06, DD-r²SCAN, HISS and r²SCAN"}, "the_electron's_capture_is": {"inverted": "HSE06 and DD-r²SCAN", "not inverted": "HISS and r²SCAN"}, "the_hole's_capture_is": {"inverted": "HSE06, DD-r²SCAN, HISS and r²SCAN"}, "range_of_λ_among_the_hybrids_as_percent_of_its_mean": 9}, "atoms_in_HSE06": {"orbital_that_takes_the_carrier": "By Löwdin's projections at x = 0.5 and one k-point, which can make like atoms differ, it has 57% on Ti1 (mostly d) and 13% on Si2 (mostly p), and 2% on the half of the atoms that is furthest from the defect.", "bonds_and_near_distances_that_change_most_Å_from_-1_to_-2": ["Si2–Ti1 2.682 → 2.459", "Si2–N7 1.774 → 1.884", "Si3–N6 1.737 → 1.840", "N3–Ti1 2.277 → 2.327", "N5–Si4 1.731 → 1.692", "Si2–N1 1.701 → 1.738"], "columns": "atom | place at x = 0, in Å from the defect's middle | move to x = 1, in Å | moments at x = 0 and 1, in μB | Bader charges likewise", "nearest_atoms": ["Si1 | 0.82 0.81 0.27 | 0.00 0.01 0.00 | -0.04 0.00 | 0.66 0.70", "Ti1 | -0.82 -0.81 -0.27 | 0.08 -0.05 0.03 | 0.72 0.00 | 1.66 1.57", "N1 | -0.11 -1.16 -1.98 | -0.06 -0.01 -0.02 | 0.02 0.00 | -2.27 -2.20", "N2 | -2.75 -1.07 -0.04 | 0.03 0.00 -0.01 | 0.02 0.00 | -2.26 -2.29", "N3 | -1.01 1.44 -0.02 | 0.02 0.00 -0.01 | 0.00 0.00 | -2.36 -2.37", "N4 | 0.16 -0.61 1.51 | 0.00 0.11 0.05 | 0.03 0.00 | -2.33 -2.36", "N5 | 2.52 -1.11 -0.01 | 0.16 -0.05 0.01 | 0.04 0.00 | -2.40 -2.40", "Si2 | 1.50 -1.43 -1.48 | -0.09 0.01 0.17 | 0.08 0.00 | 3.05 2.45", "Si3 | 1.64 -1.52 1.45 | -0.09 0.00 -0.16 | 0.03 0.00 | 3.18 3.06", "Si4 | 3.79 0.05 -0.04 | 0.06 0.00 0.01 | 0.01 0.00 | 3.18 3.18", "N6 | 2.44 -1.02 2.91 | -0.03 -0.02 -0.06 | 0.00 0.00 | -2.40 -2.38", "N7 | 2.35 -0.93 -2.95 | -0.05 0.01 0.06 | 0.00 0.00 | -2.38 -2.36"]}, "curves_in_HSE06": {"columns": "x | Q in u½Å | the cell's energy in eV above its own minimum, of Ti_i(-1) | of Ti_i(-2). Brackets mark a point that the curve leaves out, as one charge's electrons are changing their state there or before it, and a dash one that wasn't obtained.", "points": ["-1.53 | -3.24 | 2.611 | –", "-1.14 | -2.42 | 1.412 | (3.206)", "-0.76 | -1.62 | 0.613 | 2.234", "-0.38 | -0.80 | 0.145 | 1.448", "0.00 | 0.00 | 0.000 | 0.827", "0.25 | 0.53 | 0.061 | 0.496", "0.50 | 1.06 | 0.244 | 0.236", "0.75 | 1.59 | 0.551 | 0.063", "1.00 | 2.12 | 0.982 | 0.000", "1.38 | 2.92 | (1.843) | 0.173", "1.69 | 3.59 | (2.718) | 0.630", "2.00 | 4.25 | – | 1.428", "2.31 | 4.90 | – | 2.630"]}, "host_crystal": {"primitive_cell_Å": ["0.0000 0.0000 -2.9061", "3.8027 -6.5865 0.0000", "-7.6055 0.0000 0.0000"], "supercell_matrix": [[0, 2, 1], [0, 1, -1], [-4, -1, 0]], "nearest_image_Å": 13.2, "means_over_directions_in_r²SCAN": {"optical_permittivity": 4.02, "static_permittivity": 7.75, "mean_longitudinal_optical_phonon_meV": 130}, "masses_of_one_band_and_valley_in_HSE06": {"electron": {"density_of_states": 0.71, "harmonic_mean": 0.47}, "hole": {"density_of_states": 1.0, "harmonic_mean": 0.96}}}, "notes_on_the_results": {"notes_with_values_in_HSE06_unless_they_name_another_method": ["In Ti_i(-1) the added Ti has taken a site of Si, and the atom between the sites is the Si that it ousted.", "Ti_i(-1) is never the lowest charge (a negative U), by at least 0.09 eV: +1 and -2 are equal at 4.77 eV from the valence band's edge.", "In Ti_i(-2) the added Ti has taken a site of Si, and the atom between the sites is the Si that it ousted.", "At the other charge's structure Ti_i(-2) has a lower electronic state than the one whose values are given: by 0.10 eV in HSE06 (net spin 2 μB), 0.31 eV in DD-r²SCAN (net spin 2 μB) and 0.43 eV in HISS (net spin 2 μB)."]}, "run_times": ["HSE06 relaxation and search for lower electronic states in our DFT code, 3 runs (169 atoms): 19 to 25 s each on one H100.", "HSE06 in our DFT code: both charges' relaxations, the points of both curves, and the searches for lower electronic states (169 atoms): 139 s on one H100.", "HSE06 relaxation of the perfect supercell, and band edges in the primitive cell, in our DFT code (168 atoms): 27 s on one H200.", "HSE06 electron–phonon couplings with the band edges in our DFT code (169 atoms): 102 s on one H100.", "DD-r²SCAN in our DFT code: both charges' relaxations, the points of both curves, and the searches for lower electronic states (169 atoms): 246 s on one H100.", "DD-r²SCAN relaxation of the perfect supercell, and band edges in the primitive cell, in our DFT code (168 atoms): 17 s on one H200.", "HISS in our DFT code: both charges' relaxations, the points of both curves, and the searches for lower electronic states (169 atoms): 210 s on one H100.", "HISS relaxation of the perfect supercell, and band edges in the primitive cell, in our DFT code (168 atoms): 37 s on one H200.", "r²SCAN in our DFT code: both charges' relaxations, the points of both curves, and the searches for lower electronic states (169 atoms): 900 s on 32 vCPUs (AMD EPYC 9755).", "r²SCAN relaxation of the perfect supercell, and band edges in the primitive cell, in our DFT code (168 atoms): 12 s on 32 vCPUs (AMD EPYC)."]}